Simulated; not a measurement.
{"formula": "Ni4Ir3", "space_group": "I4/mmm", "property": "electric field gradients and quadrupole couplings", "method": {"name": "r²SCAN", "program": "our DFT code", "known_error": "These runs use our DFT code's usual PAW data, as the ground state did."}, "notes": ["The gradients are for atoms at rest. Vzz is the tensor's principal value of largest size. A coupling is the size of eQVzz/h, for the isotope's tabulated quadrupole moment Q (Stone, IAEA, INDC(NDS)-0833, 2021). A site's number counts its element's sites in the structure's order.", "Spin–orbit coupling is left out, which can move the gradients at and beside Ir. In our tests it moved some heavy elements' by next to nothing, and Bi's in Bi₂Se₃ by over half.", "The gradients are those of the magnetic state, whose order, uneven filling of the orbitals or slight distortion can give a site a gradient or an asymmetry that the structure's symmetry forbids. Where it makes a site's atoms differ, the largest is given. An NQR line leaves out the hyperfine field of that order, which would split it.", "The remaining notes are on the crystal's structure and ground state.", "The magnetic orders were compared without spin–orbit coupling, which is strong on Ir, and can change which is lowest.", "r²SCAN can give a metal moments that are too large, or that the real one lacks, and can choose the wrong order."], "caution": "Some of these results are doubtful; see the notes after them.", "structure": {"cell": {"a": 2.654, "c": 24.546}, "sites": [["Ni", "4e", 0, 0, 0.1386], ["Ni", "4e", 0, 0, 0.4281], ["Ir", "2a", 0, 0, 0], ["Ir", "4e", 0, 0, 0.2887]], "relaxed_in": "r²SCAN", "starting_structure": "a calculated one from the Alexandria database"}, "values": {"sites": {"Ni1": {"Vzz_1e21_V_per_m2": -2.15, "asymmetry": 0.0, "isotope": "61Ni", "quadrupole_coupling_size_MHz": 8.42, "highest_NQR_line_MHz": 4.21}, "Ni2": {"Vzz_1e21_V_per_m2": -2.33, "asymmetry": 0.0, "isotope": "61Ni", "quadrupole_coupling_size_MHz": 9.12, "highest_NQR_line_MHz": 4.56}, "Ir1": {"Vzz_1e21_V_per_m2": 4.53, "asymmetry": 0.0, "Vzz_axis": "along c", "isotope": "191Ir", "quadrupole_coupling_size_MHz": 89.3, "highest_NQR_line_MHz": 44.7}, "Ir2": {"Vzz_1e21_V_per_m2": 4.49, "asymmetry": 0.0, "Vzz_axis": "along c", "isotope": "191Ir", "quadrupole_coupling_size_MHz": 88.5, "highest_NQR_line_MHz": 44.3}}}, "ground_state": {"method": "r²SCAN", "program": "our DFT code", "energy_above_hull_meV_per_atom": 76, "magnetic_order": "antiferromagnetic", "kind_of_order_is_decided_in_this_method": false}, "notes_on_the_results": {"notes": ["By Löwdin's projections in our DFT code, Ir1's d orbitals hold 8.01 electrons, and dxy + dx²−y² − (dxz + dyz)/2 − dz² is −0.13, with z along the axis of Vzz; Ir2's d orbitals hold 7.92 electrons, and dxy + dx²−y² − (dxz + dyz)/2 − dz² is −0.04, with z along the axis of Vzz. These counts move charge from anions to cations, so they compare only between sites with like neighbours, and to about 0.03 electron. A positive imbalance makes Vzz more positive, but uneven p orbitals, which aren't counted, often outweigh it.", "The gradient at Ir1 and Ir2 is less sure than the known error says.", "The gradient at Ni1 and Ni2 is less sure than the known error says. In our repeats of gradients over 0.3 × 10²¹ V/m² that passed our other checks, our DFT code's and VASP's sizes differed by over a quarter at 17 of 48 sites of Ni, against 4% of the sites of most other elements.", "At Ni1 and Ni2, a coarser mesh of k-points may change the gradient by up to a quarter, or by 0.04 × 10²¹ V/m² where it is small.", "The remaining notes are on the crystal's structure and ground state.", "The magnetic order is undecided, since the lowest states are too close to rank with confidence."]}, "run_times": {"this_property": ["Our DFT code, r²SCAN single point with electric field gradients (14 atoms, 1,156 k-points, spin-polarised): 99 s on 16 vCPUs (Intel Xeon).", "Our DFT code, r²SCAN single point with electric field gradients on a coarser k-mesh as a check (14 atoms, 484 k-points, spin-polarised): 3.6 min on 4 vCPUs (Intel Xeon).", "Our DFT code, r²SCAN single point (14 atoms, 484 k-points, spin-polarised): 43 s on 16 vCPUs (AMD EPYC).", "Together these used 52 vCPU-minutes."]}}